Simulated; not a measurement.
{"property": "adsorption energy", "adsorbate": "F", "adsorbate_name": "fluorine atom", "adsorbate_formula": "F", "surface": "dried amorphous SiO₂, with strained, exposed Si and 1.4 free OH per nm²", "series": ["Adsorption of single atoms on dried amorphous SiO₂, with strained, exposed Si and 1.4 free OH per nm², changing the element", "Adsorption of the radicals CH3, NH2, OH and F on dried amorphous SiO₂, with strained, exposed Si and 1.4 free OH per nm², changing the element", "Adsorption of F on amorphous SiO₂, changing how the surface is ended"], "definition": "The energy of the slab with one adsorbate, less those of the relaxed clean slab and the free adsorbate, so that a negative one means binding. It has no zero-point, thermal or spin–orbit term.", "method": "Plane-wave PAW DFT, with a dipole correction and Gaussian smearing of 0.01 eV, extrapolated to none. r²SCAN+rVV10 relaxed the slabs at a cutoff of 570 eV with the Γ point. rev-vdW-DF2, RPBE-D3, HSE06-D3 and ωB97M-V are self-consistent single points on those structures, at 510 eV (570 for ωB97M-V). D3 is the dftd3 library's, with zero damping for RPBE and Becke–Johnson damping for HSE06. The free adsorbate is in a box, at Γ. The DFT code's cutoffs are the middle of a smooth edge, and its single points have its search for lower electronic states. Its runs with the adsorbate are spin-polarised, with the total moment held.", "slab": "The slab was cut from a glass that the learned potential PET-MAD-S 1.6 quenched from the melt, and that r²SCAN+rVV10 relaxed to zero stress. Its lower part is held, and the cut bonds there are capped with H or OH. That potential chose which silanols to condense, and annealed the top, and r²SCAN+rVV10 then chose among several forms. Its cell has 58 O, 29 Si and 8 H, and one adsorbate on one side, which is 0.69 per nm².", "search": "The learned potential PET-MAD with D3 proposed poses from 64 starts and 8 further moves. DFT took a few steps in 8 trials, and went on to relax 2. The search didn't look for reactions with the surface or for sites beneath it, which may lie lower. Starts were put in contact, so a barrier may lie between the gas and a structure here.", "known_errors": "Against 14 measured energies of small molecules on hydroxylated silica, r²SCAN+rVV10 failed our check. It missed them by 0.51 eV on average (95% of their mean), mostly binding too strongly, and changes between like cases by 0.30 eV (326%). The other methods' errors in the energies were 83% in rev-vdW-DF2, 78% in RPBE-D3, 101% in HSE06-D3 and 93% in ωB97M-V. All but one of those cases set a powder against the best site of a small patch of glass, which has deep hollows and strained Si. They leave out additions across a Si–O bond, by a rule made after the first results. On quartz, the one crystal, r²SCAN+rVV10's error was 5%. None of those adsorbates had F. In 76 adsorptions of molecules on silicon and, less often, its oxide and nitride, mostly weak ones, the mean differences from our values corrected to CCSD(T) were 8% (0.05 eV) for r²SCAN+rVV10, 10% for rev-vdW-DF2, 12% for ωB97M-V, 15% for RPBE-D3 and 17% for HSE06-D3. In 70 random cases, two searches that were at least as thorough as this one differed by over 0.05 eV in five (by up to 1.2 eV, or about 50%), and in a sixth only one of them found a minimum with the molecule whole. So a lower structure is missed in a few per cent or more. In 25 cases, 1.3 to 2 times the area moved the energy by 0.02 eV on average (1%), and 0.19 at most. In 27 cases on nine crystalline faces, a slab half as thick again moved it by 0.01 eV on average (1%) and 0.08 at most, but on rutile TiO₂(110) the thickness moved it by up to 0.3 eV (12%). ", "notes": ["This is one patch of 1.5 nm² of one glass, whose sites differ from each other and from other patches'. It has strained small rings, and hollows about 5 Å deep. Its two silanols are a vicinal pair, with no hydrogen bond. One top Si is strongly flattened, and may be unusually reactive.", "The energies here count from a higher, metastable form."], "adsorption_energy_eV": {"r²SCAN+rVV10": -3.13, "rev-vdW-DF2": -3.29, "RPBE-D3": -3.03, "HSE06-D3": -2.72, "ωB97M-V": -2.58}, "the_same_from_half_of_F2_eV": {"r²SCAN+rVV10": -2.27, "rev-vdW-DF2": -2.11, "RPBE-D3": -2.05, "HSE06-D3": -1.95, "ωB97M-V": -1.77}, "in_r²SCAN+rVV10": {"geometry": {"about": "A bond here is a distance within 0.4 Å of the sum of two covalent radii, or 0.3 Å with H.", "binding": "It is bonded to 1 Si of the surface.", "bonds_to_the_surface": {"adsorbate F to surface Si (which had bonds to 4 O)": {"ang": [1.58], "bond_index_ICOBI": [0.65]}}, "height_of_its_lowest_F_over_the_outermost_O_ang": 0.23, "largest_move_in_the_slab_but_for_H_ang": {"O": 0.55}, "shortest_distance_to_its_periodic_images_ang": 12.04}, "parts_of_the_energy_eV": {"straining_the_slab": 2.75, "joining_the_two_in_those_shapes": -5.88}, "rVV10's_term_within_the_whole_eV": -0.06, "bader_charges_e": {"net_on_the_adsorbate's_atoms": -0.86, "at_its_closest_bonds_before_and_after": {"surface Si (which had bonds to 4 O)": [3.31, 3.37]}}, "shift_of_the_vacuum_level_on_adsorption_eV": 0.23, "moments_muB": {"free_adsorbate": 1.0, "clean_slab": 0.0, "slab_with_the_adsorbate": 1.0, "of_which_on_the_adsorbate_by_hirshfeld": 0.0, "largest_on_an_atom_of_the_slab": {"O": 0.45}}, "vibrations": {"about": "Harmonic and unscaled. The slab is fixed but for atoms bonded to the adsorbate (unless 6.5 or more times as heavy as their partner), so some modes are partly the slab's. The zero-point change is with all of it fixed. The adsorbed list has only modes with over 12% of their kinetic energy on the adsorbate. Modes against the surface are rough, and those under 100 cm⁻¹ aren't listed.", "adsorbed_per_cm": [907], "change_of_zero_point_energy_on_adsorption_eV": 0.07}, "other_relaxed_structures": [{"binding": "It is bonded to 1 Si of the surface. Within the slab 1 Si–O bond opened.", "closest_bonds": ["adsorbate F to surface Si (which had bonds to 4 O), 1.58 Å"], "energy_from_the_same_zero_eV": -3.07}], "structure": {"about": "In Å, from the slab's nearest atom, with z along the outward normal.", "cell_ang": [[12.048, 0.0, 0.0], [-0.184, 12.041, 0.0], [0.0, 0.0, 27.0]], "adsorbate": ["F 0.61 -0.03 1.46"], "nearest_atoms_of_the_slab": ["Si 0.00 0.00 0.00", "O -0.70 1.61 0.21", "O 0.95 -1.22 -0.67", "O -1.54 -0.72 0.05", "O 0.92 1.18 -1.01", "Si 2.14 -1.69 -1.66", "Si -2.09 2.47 0.02", "Si -3.12 -0.30 -0.17", "O -3.18 1.27 0.40", "O 3.12 -0.44 -2.05"]}}, "orbital_levels_from_the_vacuum_eV": {"about": "A thin slab's edges differ from a thick crystal's, and may be those of either face. An empty level within 1.2 eV of the vacuum is left out.", "r²SCAN+rVV10": {"clean_slab_over_the_whole_zone": {"highest_filled": -8.0, "lowest_empty": -2.19}, "free_adsorbate": {"highest_filled": -10.74, "lowest_empty": -8.07}, "with_the_adsorbate_on_the_mesh": {"highest_filled": -8.45, "lowest_empty": -7.13, "shares_of_those_on_the_adsorbate": [0.0, 0.0]}}, "HSE06": {"clean_slab_over_the_whole_zone": {"highest_filled": -8.93, "lowest_empty": -2.01}, "free_adsorbate": {"highest_filled": -12.13, "lowest_empty": -7.11}, "with_the_adsorbate_on_the_mesh": {"highest_filled": -9.35, "lowest_empty": -6.73, "shares_of_those_on_the_adsorbate": [0.0, 0.0]}}}, "runs_below": "They are those on the slab with its adsorbate, and any that ran out of memory. The references' had like inputs, and are left out with their warnings. The first steps were stopped after six on purpose, which the DFT code can call a failure.", "run_times": ["search for poses with the learned potential PET-MAD-S 1.6.0 and D3 (96 atoms): 629 s on 16 vCPUs (AMD EPYC).", "r²SCAN+rVV10 first steps from several poses in the DFT code, 2 runs (96 atoms): 405 to 467 s each on 8 vCPUs (AMD EPYC).", "r²SCAN+rVV10 relaxation, 2 runs (96 atoms): 84 to 379 s each on 8 vCPUs (AMD EPYC).", "r²SCAN+rVV10 forces at displaced structures, for vibrations, in the DFT code (96 atoms): 644 s on 8 vCPUs (AMD EPYC).", "r²SCAN+rVV10 single point, 2 runs (96 atoms): 136 to 287 s each on 8 vCPUs (AMD EPYC).", "rev-vdW-DF2 and RPBE single points (96 atoms): 171 s on 8 vCPUs (AMD EPYC).", "HSE06 single point (96 atoms): 27 s on one H200.", "ωB97M-V single point (96 atoms): 44 s on one H200."]}